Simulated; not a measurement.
{"formula": "Eu2PdH4", "space_group": "Pnma", "property": "surface energy and band edges", "of": {"face": "(1 0 0)", "terminations": ["Eu, with 3 H at 0.19 Å beneath it as cut", "Eu2H2, with Eu at 1.11 Å beneath it as cut"]}, "method": {"name": "r²SCAN on a slab", "program": "dft"}, "notes": ["The slab's two sides differ, so its energy and stress are their means, and any pair of numbers is in the order of the terminations.", "The slab is bare and stoichiometric. A learned potential (PET-OMat) chose its cut.", "The remaining notes are on the crystal's structure and ground state.", "r²SCAN can make the volume of a compound of divalent Eu 5% too small.", "r²SCAN puts europium's filled 4f states too high, so the real gap may be much wider than r²SCAN's.", "r²SCAN can choose the wrong magnetic order, or give one to a crystal that really has none."], "caution": "Some of these results are doubtful; see the notes after them.", "structure": {"cell": {"a": 7.444, "b": 5.382, "c": 9.489}, "sites": [["Eu", "4c", 0.0093, 0.25, 0.1692], ["Eu", "4c", 0.3505, 0.25, 0.9092], ["Pd", "4c", 0.2612, 0.25, 0.5853], ["H", "4c", 0.173, 0.25, 0.4071], ["H", "4c", 0.4989, 0.25, 0.6024], ["H", "8d", 0.1758, 0.5257, 0.6571]], "relaxed_in": "r²SCAN", "starting_structure": "a measured one, of the deuterated compound, from the Crystallography Open Database", "slab": {"atoms": 84, "thickness_A": 22.3, "surface_cell": {"a": 5.38, "b": 9.49, "gamma": 90.0}}}, "values": {"mean_surface_energy_J_per_m2": null, "ionisation_energy_eV": null, "electron_affinity_eV": null}, "ground_state": {"method": "r²SCAN", "program": "dft", "energy_above_hull_meV_per_atom": 26, "magnetic_order": "ferromagnetic"}, "notes_on_the_results": {"notes": ["As cut, the slab has an electric field inside, from a polar cut or from charge that passes between its sides, and it wasn't relaxed. Another termination of this face needn't have one. Such a field tilts a slab's levels, and makes its energy depend on its thickness. So its figures are unreliable, and none is given as a value.", "The cut breaks 25.5 Eu–H (2.46 to 2.97 Å), 5.9 Eu–Eu (3.54 to 3.68 Å), 5.9 Eu–Pd (3.04 to 3.06 Å) and 2.0 Pd–H (1.78 Å) bonds per nm², besides 3.9 Eu–Pd (3.29 Å) and 2.0 Eu–H (3.11 Å) contacts, for the two new faces together."], "on_the_method": {"known_error": "None applies, since it gives no value."}}, "run_times": {"this_property": ["The learned potential PET-OMat, first guess at the structure, which DFT may not use (28 atoms): 10 s on 4 vCPUs (AMD EPYC).", "The learned potential PET-OMat, screening and relaxations of candidate slabs, 4 runs: from 73 s (at most 96 atoms, 1 face) to 6.2 min (at most 96 atoms, 10 faces) on 16 vCPUs, summing to 15 min.", "r²SCAN relaxation in a fixed cell, 8 runs (spin-polarised, cell with vacuum): from 64 s (84 atoms, 15 k-points, 2 steps) to 7.0 min (56 atoms, 15 k-points, 11 steps) on 16 vCPUs (Intel Xeon), summing to 22 min.", "r²SCAN single point, 18 runs (spin-polarised): from 26 s (28 atoms, 90 k-points) to 16 min (84 atoms, 66 k-points, cell with vacuum) on 16 vCPUs (Intel Xeon), summing to 49 min.", "r²SCAN single point with band energies, 5 runs (spin-polarised): from 22 s (28 atoms, 64 k-points, bands at 1 k-point) to 10 min (84 atoms, 18 k-points, bands at 22 k-points, cell with vacuum) on 16 vCPUs (Intel Xeon), summing to 29 min.", "r²SCAN single point with band energies (28 atoms, 24 k-points, bands at 1 k-point, spin-polarised): 38 s on 4 vCPUs (Intel Xeon).", "HSE06 single point with band energies (28 atoms, 24 k-points, bands at 3 k-points, spin-polarised): 1.9 min on 16 vCPUs (Intel Xeon).", "HSE06 single point, 4 runs (56 atoms, spin-polarised, cell with vacuum): from 5.4 min (6 k-points) to 6.9 min (9 k-points) on 16 vCPUs, summing to 26 min.", "Together these used 38 vCPU-hours.", "These runs were for 5 cuts of its faces together."]}}